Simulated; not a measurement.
{"material": "amorphous Al₈₅La₁₅ oxide", "family": "amorphous high-κ oxides", "design": {"base": "Al", "second": "La", "second_percent": 15, "third": null, "third_percent": 0, "fourth": null, "fourth_percent": 0, "nitrogen": 0}, "nominal_atomic_percent": {"Al": 34.0, "La": 6.0, "O": 60.0}, "method": "One cell of this glass, which learned potentials quenched from the melt and DFT then relaxed. One cell's values scatter about the glass's. Springs kept the hot anions from pairing. So fast a quench leaves more disorder than a real glass has, and the composition may really crystallise or unmix. VASP then calculated the cells in r²SCAN+rVV10 at one k-point, without spin. A cell counts as relaxed if no force is over 0.15 eV/Å. A learned potential proposes how the ions follow a strain or a field, and directions in which it slides are pinned. That can leave one cell's modulus a fifth too high. The moduli are Voigt's averages, an upper bound. Neighbours are counted within 1.32 times the cation's usual distance to its three nearest anions, and their means are over the cations. The mean bond length averages each kind of bond's median. The formation energy is from the elements' crystals and molecules, whose runs had their own cutoff and k-meshes, with no correction. The electrons' responses are plain r²SCAN's. The spectrum is of independent electrons on a finer mesh, with the empty bands raised by HSE06's shift. Tauc's line is fitted where α is 30,000 to 200,000 per cm, and no gap is given where it ends well below the cells' lowest transitions. The index is at 633 nm, from ε∞ in a finite field, with that spectrum's dispersion.", "check_against_measurements": {"summary": "Against measurements on dense films and bulk glasses of oxides and oxynitrides, this method's mean error, and its root-mean-square error in a change, were: density 1% low and 5% (45 cases); Young's modulus 18% low and 21% (29 cases); index 1% high and 3% (34 cases); dielectric constant κ 3% low and 37% (76 cases); Tauc gap 13% low and 23% (31 cases, and 1 with no value). Over amorphous materials of all sorts, they were 1% high and 2% for 50 bond lengths, and 1% high and 13% for 53 coordination numbers. No formation energy or thermal conductivity was compared.", "properties": {"density": {"bar": "met", "least_change_taken_as_resolved": "12%"}, "Young's modulus": {"bar": "missed, with an error in a change of 21% (23% among films), against a bar of 11% and 64% for predicting no change", "least_change_taken_as_resolved": "26%"}, "refractive index": {"bar": "missed, with an error in a change of 4.1% among films, against a bar of 3.5% and 19% for predicting no change", "least_change_taken_as_resolved": "7%"}, "dielectric constant κ": {"bar": "missed, with an error in a change of 37% (45% among films), against a bar of 15% and 90% for predicting no change", "least_change_taken_as_resolved": "57%"}, "Tauc gap": {"bar": "missed, with an error in a change of 23%, against a bar of 9% and 39% for predicting no change", "least_change_taken_as_resolved": "26%"}, "mean bond length": {"bar": "missed, with an error in a change of 2.7% among films, against a bar of 2% and 22% for predicting no change", "least_change_taken_as_resolved": "4%"}, "mean coordination number": {"bar": "missed, with an error in a change of 13% (15% among films), against a bar of 10% and 69% for predicting no change", "least_change_taken_as_resolved": "17%"}}}, "atoms_in_the_cell": {"Al": 34, "La": 6, "O": 60}, "density_g_per_cm3": 3.818, "youngs_modulus_gpa": 136.237, "mean_coordination": 4.925, "mean_bond_length_angstrom": 1.963, "formation_energy_ev_per_atom": -3.329, "static_dielectric_constant": 11.049, "refractive_index": 1.745, "tauc_gap_ev": 6.203, "bulk_modulus_gpa": 114.097, "shear_modulus_gpa": 52.359, "electronic_dielectric_constant": 2.997, "hse06_gap_between_levels_at_gamma_ev": 5.546, "failures": [], "structure_from_the_learned_potential": {"cubic_cell_side_angstrom": 10.562, "positions_angstrom": {"Al": [[9.94, 4.864, 3.976], [7.725, 8.166, 6.625], [2.723, 3.754, 8.61], [1.489, 5.246, 6.202], [5.194, 7.342, 2.417], [3.84, 10.024, 1.76], [0.107, 0.118, 9.064], [3.272, 2.66, 5.26], [6.136, 9.937, 0.486], [7.05, 2.253, 9.65], [1.698, 0.307, 3.921], [10.535, 8.171, 3.383], [1.291, 5.871, 2.084], [5.669, 7.334, 9.408], [0.234, 2.633, 5.577], [9.553, 8.17, 8.469], [0.65, 5.534, 9.402], [6.043, 10.275, 8.285], [3.151, 0.381, 9.156], [6.734, 3.844, 4.283], [10.052, 2.941, 10.062], [2.756, 8.025, 4.32], [5.607, 2.817, 7.157], [10.207, 2.157, 2.474], [5.201, 4.875, 9.009], [8.6, 1.621, 7.194], [10.147, 10.302, 5.868], [5.917, 2.165, 1.94], [7.567, 6.516, 3.981], [9.405, 10.263, 0.861], [4.033, 4.601, 2.851], [8.04, 8.778, 2.626], [3.34, 6.138, 0.188], [7.915, 0.785, 3.848]], "La": [[2.477, 2.468, 0.968], [2.564, 8.108, 7.805], [4.856, 10.308, 5.188], [8.339, 5.011, 7.391], [4.829, 5.898, 5.785], [8.085, 5.052, 0.992]], "O": [[10.296, 3.146, 3.944], [3.158, 1.32, 4.166], [6.814, 1.384, 7.5], [8.687, 0.799, 5.429], [1.779, 3.454, 5.977], [3.112, 0.157, 0.356], [9.846, 8.938, 1.973], [6.379, 3.6, 8.702], [0.49, 9.437, 4.479], [6.997, 7.246, 2.427], [4.286, 10.153, 8.101], [2.866, 9.586, 3.148], [10.433, 5.422, 5.556], [8.696, 2.372, 9.024], [1.108, 3.626, 9.687], [7.168, 6.778, 5.658], [6.781, 2.225, 3.569], [9.609, 9.422, 9.707], [1.514, 7.271, 3.192], [9.999, 0.594, 7.547], [8.921, 7.674, 3.914], [6.485, 9.348, 6.801], [1.118, 1.233, 2.485], [5.851, 5.197, 3.516], [4.539, 3.194, 1.94], [5.317, 0.533, 1.805], [10.158, 5.706, 2.453], [9.415, 8.824, 6.728], [9.835, 3.311, 1.213], [2.502, 6.578, 5.664], [7.718, 9.707, 1.115], [1.562, 6.138, 0.336], [3.691, 4.597, 9.962], [6.554, 3.878, 6.016], [6.277, 8.929, 9.524], [1.675, 10.086, 8.667], [3.058, 2.093, 9.075], [0.373, 7.155, 8.62], [3.916, 4.111, 4.556], [4.979, 8.724, 1.343], [3.023, 9.092, 5.74], [4.232, 4.053, 7.561], [3.876, 7.401, 9.694], [6.211, 0.737, 9.843], [8.99, 0.914, 2.452], [7.117, 9.801, 3.776], [7.02, 2.885, 0.758], [1.794, 5.219, 7.963], [10.431, 1.091, 10.521], [8.106, 7.243, 8.146], [5.491, 6.333, 7.954], [6.184, 5.872, 10.307], [8.191, 4.833, 3.902], [9.497, 4.916, 9.616], [0.818, 1.017, 5.39], [2.24, 4.458, 2.443], [4.517, 1.849, 6.21], [4.508, 7.631, 4.014], [9.438, 3.087, 6.601], [4.077, 6.127, 1.79]]}}, "structure_relaxed_by_dft": {"cubic_cell_side_angstrom": 10.564, "positions_angstrom": {"Al": [[9.945, 4.859, 3.976], [7.724, 8.173, 6.613], [2.724, 3.753, 8.611], [1.495, 5.245, 6.203], [5.201, 7.344, 2.404], [3.84, 10.025, 1.768], [0.1, 0.114, 9.076], [3.279, 2.655, 5.263], [6.132, 9.946, 0.482], [7.052, 2.266, 9.666], [1.697, 0.301, 3.93], [10.537, 8.17, 3.386], [1.29, 5.875, 2.082], [5.68, 7.347, 9.393], [0.238, 2.632, 5.585], [9.549, 8.168, 8.467], [0.653, 5.537, 9.403], [6.041, 10.292, 8.287], [3.144, 0.38, 9.163], [6.741, 3.844, 4.283], [10.051, 2.942, 10.075], [2.767, 8.016, 4.319], [5.622, 2.822, 7.158], [10.207, 2.149, 2.481], [5.198, 4.882, 8.999], [8.602, 1.624, 7.208], [10.146, 10.308, 5.875], [5.916, 2.162, 1.939], [7.57, 6.517, 3.98], [9.404, 10.259, 0.867], [4.041, 4.597, 2.843], [8.039, 8.782, 2.628], [3.342, 6.145, 0.187], [7.915, 0.791, 3.857]], "La": [[2.472, 2.476, 0.966], [2.569, 8.113, 7.808], [4.862, 10.314, 5.183], [8.35, 5.015, 7.391], [4.832, 5.891, 5.769], [8.085, 5.068, 0.992]], "O": [[10.29, 3.139, 3.954], [3.158, 1.31, 4.175], [6.821, 1.387, 7.507], [8.691, 0.814, 5.434], [1.785, 3.457, 5.969], [3.12, 0.167, 0.363], [9.845, 8.927, 1.97], [6.382, 3.605, 8.703], [0.477, 9.447, 4.478], [7.002, 7.245, 2.425], [4.282, 10.155, 8.112], [2.869, 9.579, 3.16], [10.441, 5.421, 5.556], [8.698, 2.377, 9.037], [1.1, 3.632, 9.684], [7.163, 6.782, 5.654], [6.778, 2.223, 3.571], [9.609, 9.412, 9.715], [1.518, 7.275, 3.191], [9.987, 0.583, 7.56], [8.92, 7.679, 3.921], [6.486, 9.359, 6.805], [1.12, 1.231, 2.492], [5.856, 5.186, 3.498], [4.532, 3.187, 1.929], [5.322, 0.527, 1.808], [10.159, 5.712, 2.457], [9.417, 8.826, 6.724], [9.85, 3.311, 1.224], [2.508, 6.573, 5.657], [7.716, 9.702, 1.112], [1.564, 6.143, 0.334], [3.69, 4.608, 9.958], [6.565, 3.882, 6.019], [6.283, 8.944, 9.52], [1.669, 10.083, 8.679], [3.042, 2.092, 9.078], [0.366, 7.15, 8.612], [3.924, 4.101, 4.551], [4.982, 8.727, 1.339], [3.04, 9.074, 5.747], [4.236, 4.046, 7.562], [3.883, 7.409, 9.697], [6.198, 0.755, 9.849], [8.99, 0.905, 2.459], [7.116, 9.809, 3.781], [7.027, 2.894, 0.773], [1.801, 5.222, 7.963], [10.425, 1.084, 10.534], [8.091, 7.252, 8.14], [5.457, 6.347, 7.939], [6.2, 5.879, 10.283], [8.196, 4.833, 3.911], [9.498, 4.928, 9.621], [0.821, 1.015, 5.404], [2.245, 4.467, 2.446], [4.536, 1.854, 6.206], [4.518, 7.624, 4.004], [9.453, 3.087, 6.619], [4.091, 6.123, 1.78]]}}, "run_times": ["melt and quench on the learned potential PET-MAD-S 1.6 (with VASP's single points, to correct its pressure), 6 runs (100 atoms): 4,540 to 6,513 s each on 4 vCPUs (AMD EPYC).", "r²SCAN+rVV10 relaxation in VASP, 6 runs (100 atoms): 309 to 409 s each on 16 vCPUs (AMD EPYC).", "r²SCAN response to a field in VASP, 4 runs (100 atoms): 973 to 1,823 s each on 16 vCPUs (AMD EPYC, Intel Xeon).", "r²SCAN+rVV10 force constants in VASP, 4 runs (100 atoms): 557 to 978 s each on 16 vCPUs (AMD EPYC).", "r²SCAN+rVV10 elastic constants in VASP, 6 runs (100 atoms): 848 to 1,261 s each on 16 vCPUs (AMD EPYC).", "HSE06 levels in VASP, 4 runs (100 atoms): 138 to 303 s each on 16 vCPUs (AMD EPYC).", "r²SCAN optical spectrum in VASP, 4 runs (100 atoms): 475 to 890 s each on 16 vCPUs (AMD EPYC, Intel Xeon)."]}